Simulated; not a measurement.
{"formula": "Dy4MgRh", "space_group": "F-43m", "property": "surface energy and work function", "of": {"face": "(1 0 0)", "terminations": ["4 Dy, with Dy at 0.88 Å and 2 Mg at 1.08 Å beneath it as cut", "Dy, with 2 Mg at 0.20 Å beneath it as cut"]}, "method": {"name": "r²SCAN on a slab", "program": "our DFT code", "known_error": "In our r²SCAN tests, work functions were 0.2 eV too low on average and up to 0.7 (37 faces of 16 crystals), and five elements' mean surface energies within 21% of measurement; compounds' are untested."}, "notes": ["The surface stress is rough: in our test on one face of a metal, it went from 0.8 to 1.9 N/m with the mesh and the thickness.", "The cut breaks 21.4 Dy–Dy (3.51 to 3.68 Å), 8.6 Dy–Mg (3.49 to 3.54 Å), 8.6 Dy–Rh (2.81 to 3.51 Å) and 4.3 Mg–Mg (3.06 Å) bonds per nm², for the two new faces together.", "The slab's two sides differ, so its energy and stress are their means, and any pair of numbers is in the order of the terminations.", "The slab is bare and stoichiometric. A learned potential (PET-OMat) chose its cut and starting positions, from which r²SCAN relaxed it, with its middle held. A reconstruction may have been missed, and no other thickness was tried.", "The remaining notes are on the crystal's structure and ground state.", "Dy is calculated as trivalent, with its 4f electrons held in the core, so their moment and levels are left out. Its PAW file is pslibrary's, regenerated with an added f projector that was set by agreement with VASP."], "values": {"mean_surface_energy_J_per_m2": 1.18, "work_function_eV": [2.92, 3.42], "mean_tensile_surface_stress_averaged_over_directions_N_per_m": 0.5, "outer_atoms_move_out_from_slab_middle_A": [{"Dy": -0.2}, {"Dy": -0.34}]}, "structure": {"cell": {"a": 13.66}, "sites": [["Dy", "16e", 0.0962, 0.0962, 0.0962], ["Dy", "24f", 0.3143, 0, 0], ["Dy", "24g", 0.5626, 0.25, 0.25], ["Mg", "16e", 0.3291, 0.3291, 0.3291], ["Rh", "16e", 0.8918, 0.8918, 0.8918]], "relaxed_in": "r²SCAN", "starting_structure": "a calculated one from the Materials Project", "slab": {"atoms": 48, "thickness_A": 13.7, "surface_cell": {"a": 9.66, "b": 9.66, "gamma": 90.0}}}, "ground_state": {"method": "r²SCAN", "program": "our DFT code", "energy_above_hull_meV_per_atom": 0, "magnetic_order_without_4f_moments": "none"}, "notes_on_the_results": {"notes": ["Another cut of this face gives 1.16 J/m², as the mean of its two sides."]}, "run_times": {"this_property": ["The learned potential PET-OMat, first guess at the structure, which DFT may not use (24 atoms): 7 s on 4 vCPUs (AMD EPYC).", "The learned potential PET-OMat, screening and relaxations of candidate slabs, 3 runs (at most 112 atoms): from 58 s (1 face) to 2.0 min (8 faces) on 16 vCPUs (Intel Xeon), summing to 4.7 min.", "Our DFT code, r²SCAN relaxation in a fixed cell, 5 runs (cell with vacuum): from 31 s (48 atoms, 16 k-points, 5 steps) to 2.3 min (48 atoms, 16 k-points, 6 steps) on 16 vCPUs, summing to 8.6 min.", "Our DFT code, r²SCAN single point, 8 runs: from 82 s (48 atoms, 36 k-points, cell with vacuum) to 5.3 min (72 atoms, 24 k-points, cell with vacuum) on 16 vCPUs, summing to 22 min.", "Together these used 9.4 vCPU-hours.", "These runs were for 5 cuts of its faces together."]}}